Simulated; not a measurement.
{"material": "amorphous Zr₅₅Hf₁₉Si₁₆Ti₁₀ oxide", "family": "amorphous high-κ oxides", "design": {"base": "Zr", "second": "Ti", "second_percent": 10, "third": "Hf", "third_percent": 19, "fourth": "Si", "fourth_percent": 16, "nitrogen": 0}, "nominal_atomic_percent": {"Hf": 6.33, "O": 66.67, "Si": 5.33, "Ti": 3.33, "Zr": 18.33}, "method": "One cell of this glass, which learned potentials quenched from the melt and DFT then relaxed. One cell's values scatter about the glass's. Springs kept the hot anions from pairing. So fast a quench leaves more disorder than a real glass has, and the composition may really crystallise or unmix. VASP then calculated the cells in r²SCAN+rVV10 at one k-point, without spin. A cell counts as relaxed if no force is over 0.15 eV/Å. A learned potential proposes how the ions follow a strain or a field, and directions in which it slides are pinned. That can leave one cell's modulus a fifth too high. The moduli are Voigt's averages, an upper bound. Neighbours are counted within 1.32 times the cation's usual distance to its three nearest anions, and their means are over the cations. The mean bond length averages each kind of bond's median. The formation energy is from the elements' crystals and molecules, whose runs had their own cutoff and k-meshes, with no correction. The electrons' responses are plain r²SCAN's. The spectrum is of independent electrons on a finer mesh, with the empty bands raised by HSE06's shift. Tauc's line is fitted where α is 30,000 to 200,000 per cm, and no gap is given where it ends well below the cells' lowest transitions. The index is at 633 nm, from ε∞ in a finite field, with that spectrum's dispersion.", "check_against_measurements": {"summary": "Against measurements on dense films and bulk glasses of oxides and oxynitrides, this method's mean error, and its root-mean-square error in a change, were: density 1% low and 5% (45 cases); Young's modulus 18% low and 21% (29 cases); index 1% high and 3% (34 cases); dielectric constant κ 3% low and 37% (76 cases); Tauc gap 13% low and 23% (31 cases, and 1 with no value). Over amorphous materials of all sorts, they were 1% high and 2% for 50 bond lengths, and 1% high and 13% for 53 coordination numbers. No formation energy or thermal conductivity was compared.", "properties": {"density": {"bar": "met", "least_change_taken_as_resolved": "12%"}, "Young's modulus": {"bar": "missed, with an error in a change of 21% (23% among films), against a bar of 11% and 64% for predicting no change", "least_change_taken_as_resolved": "26%"}, "refractive index": {"bar": "missed, with an error in a change of 4.1% among films, against a bar of 3.5% and 19% for predicting no change", "least_change_taken_as_resolved": "7%"}, "dielectric constant κ": {"bar": "missed, with an error in a change of 37% (45% among films), against a bar of 15% and 90% for predicting no change", "least_change_taken_as_resolved": "57%"}, "Tauc gap": {"bar": "missed, with an error in a change of 23%, against a bar of 9% and 39% for predicting no change", "least_change_taken_as_resolved": "26%"}, "mean bond length": {"bar": "missed, with an error in a change of 2.7% among films, against a bar of 2% and 22% for predicting no change", "least_change_taken_as_resolved": "4%"}, "mean coordination number": {"bar": "missed, with an error in a change of 13% (15% among films), against a bar of 10% and 69% for predicting no change", "least_change_taken_as_resolved": "17%"}}}, "known_limit": "In the comparison with measurements, five of nine films with much La or Zr had a calculated κ of 1.6 to 1.8 times the measured one, though two of LaLuO₃ had a third too little. So a rise in κ that comes from adding either may not be real.", "atoms_in_the_cell": {"Hf": 6, "O": 66, "Si": 6, "Ti": 3, "Zr": 18}, "density_g_per_cm3": 5.492, "youngs_modulus_gpa": 134.856, "mean_coordination": 6.0, "mean_bond_length_angstrom": 2.06, "formation_energy_ev_per_atom": -3.471, "static_dielectric_constant": 17.341, "refractive_index": 2.064, "tauc_gap_ev": 4.827, "bulk_modulus_gpa": 106.777, "shear_modulus_gpa": 52.29, "electronic_dielectric_constant": 4.124, "hse06_gap_between_levels_at_gamma_ev": 4.7, "failures": [], "structure_from_the_learned_potential": {"cubic_cell_side_angstrom": 10.755, "positions_angstrom": {"Hf": [[5.697, 8.742, 3.66], [7.515, 9.615, 6.152], [7.808, 6.104, 3.638], [0.428, 2.595, 0.263], [4.776, 8.934, 7.555], [2.282, 1.095, 8.073]], "O": [[3.682, 4.403, 2.566], [7.449, 5.509, 8.312], [3.706, 1.629, 9.84], [1.217, 2.962, 2.467], [5.86, 1.774, 6.398], [7.488, 2.026, 2.791], [5.444, 2.618, 4.147], [3.678, 10.101, 0.47], [3.681, 7.934, 3.938], [6.227, 4.959, 2.733], [2.037, 9.602, 2.613], [7.655, 1.629, 8.705], [8.997, 0.303, 6.519], [8.339, 5.375, 10.522], [1.331, 7.735, 9.544], [0.21, 1.198, 4.149], [9.04, 4.442, 2.57], [6.275, 0.37, 10.453], [5.471, 10.08, 2.318], [8.028, 5.109, 5.494], [8.068, 9.677, 1.137], [4.871, 4.581, 5.708], [1.793, 0.946, 0.965], [9.301, 2.61, 10.049], [9.293, 8.734, 5.621], [7.019, 10.709, 4.521], [6.526, 10.078, 7.869], [9.327, 7.366, 9.032], [7.646, 8.214, 3.7], [2.476, 3.736, 0.405], [2.556, 5.509, 4.954], [10.5, 3.94, 4.759], [9.809, 1.553, 1.453], [8.505, 2.675, 5.078], [2.132, 10.205, 4.93], [6.538, 3.632, 0.417], [1.11, 7.914, 4.644], [2.893, 7.48, 0.68], [1.268, 5.516, 2.456], [0.082, 4.52, 0.323], [9.236, 3.454, 7.413], [5.498, 9.064, 5.678], [4.014, 0.06, 7.7], [4.137, 1.736, 1.74], [5.696, 3.286, 8.726], [10.616, 8.019, 1.274], [5.978, 6.649, 4.677], [9.8, 6.684, 3.525], [0.3, 8.878, 7.27], [7.525, 7.62, 6.886], [4.883, 6.821, 7.658], [2.73, 5.21, 8.666], [0.925, 2.162, 9.118], [4.697, 8.565, 9.569], [8.13, 6.783, 1.715], [3.423, 2.712, 7.481], [9.621, 0.01, 9.517], [10.321, 5.692, 6.357], [9.934, 9.788, 3.426], [1.708, 10.177, 9.225], [6.875, 7.454, 10.198], [5.549, 7.495, 1.862], [4.697, 5.504, 10.37], [0.707, 0.834, 6.9], [3.031, 2.068, 4.733], [2.818, 8.298, 7.621]], "Si": [[8.011, 6.601, 9.46], [2.294, 8.817, 4.041], [1.48, 8.822, 8.356], [9.303, 4.099, 5.906], [2.175, 4.225, 1.948], [3.389, 0.921, 0.554]], "Ti": [[6.934, 1.717, 4.757], [4.322, 2.78, 5.802], [9.101, 8.685, 2.387]], "Zr": [[9.6, 7.393, 7.06], [0.676, 5.872, 4.526], [7.664, 3.64, 9.336], [10.046, 5.912, 1.409], [5.656, 1.154, 8.512], [5.729, 9.262, 0.502], [5.779, 2.922, 2.172], [3.777, 3.851, 9.467], [3.373, 6.926, 9.474], [9.571, 2.62, 3.221], [1.988, 1.064, 3.354], [6.248, 5.942, 6.631], [6.351, 5.892, 0.84], [4.209, 5.755, 4.024], [8.387, 0.662, 0.069], [9.782, 1.456, 8.086], [10.693, 10.207, 5.407], [1.718, 8.955, 0.613]]}}, "structure_relaxed_by_dft": {"cubic_cell_side_angstrom": 10.726, "positions_angstrom": {"Hf": [[5.688, 8.734, 3.656], [7.493, 9.594, 6.14], [7.796, 6.093, 3.638], [0.425, 2.579, 0.256], [4.76, 8.907, 7.534], [2.272, 1.093, 8.032]], "O": [[3.69, 4.385, 2.535], [7.458, 5.522, 8.281], [3.711, 1.626, 9.816], [1.215, 2.949, 2.451], [5.842, 1.764, 6.376], [7.465, 2.015, 2.781], [5.427, 2.603, 4.133], [3.667, 10.068, 0.466], [3.674, 7.916, 3.929], [6.208, 4.938, 2.745], [2.022, 9.568, 2.604], [7.641, 1.617, 8.684], [8.96, 0.313, 6.478], [8.321, 5.366, 10.494], [1.31, 7.705, 9.518], [0.215, 1.193, 4.133], [9.017, 4.436, 2.569], [6.244, 0.37, 10.435], [5.441, 10.069, 2.309], [8.016, 5.113, 5.492], [8.041, 9.651, 1.14], [4.874, 4.571, 5.679], [1.764, 0.924, 0.934], [9.277, 2.59, 10.026], [9.255, 8.696, 5.6], [6.989, 10.663, 4.492], [6.505, 10.047, 7.858], [9.298, 7.389, 9.02], [7.631, 8.2, 3.685], [2.475, 3.707, 0.388], [2.575, 5.49, 4.911], [10.488, 3.918, 4.754], [9.779, 1.541, 1.457], [8.475, 2.685, 5.074], [2.147, 10.187, 4.919], [6.515, 3.622, 0.417], [1.103, 7.9, 4.661], [2.888, 7.457, 0.679], [1.267, 5.499, 2.439], [0.093, 4.505, 0.311], [9.195, 3.447, 7.414], [5.479, 9.044, 5.666], [4.004, 0.06, 7.678], [4.076, 1.715, 1.777], [5.707, 3.307, 8.671], [10.58, 7.999, 1.27], [5.976, 6.646, 4.673], [9.786, 6.671, 3.518], [0.28, 8.849, 7.25], [7.479, 7.615, 6.88], [4.857, 6.791, 7.649], [2.703, 5.188, 8.629], [0.92, 2.152, 9.078], [4.674, 8.54, 9.541], [8.103, 6.766, 1.716], [3.434, 2.707, 7.473], [9.603, 10.724, 9.495], [10.303, 5.651, 6.355], [9.917, 9.76, 3.417], [1.708, 10.151, 9.196], [6.843, 7.442, 10.194], [5.525, 7.457, 1.892], [4.686, 5.494, 10.336], [0.703, 0.82, 6.868], [3.018, 2.071, 4.731], [2.8, 8.272, 7.591]], "Si": [[7.992, 6.608, 9.448], [2.289, 8.793, 4.035], [1.461, 8.794, 8.331], [9.299, 4.105, 5.909], [2.175, 4.209, 1.925], [3.369, 0.916, 0.55]], "Ti": [[6.921, 1.704, 4.738], [4.315, 2.78, 5.783], [9.075, 8.661, 2.376]], "Zr": [[9.554, 7.36, 7.043], [0.693, 5.846, 4.513], [7.665, 3.641, 9.289], [10.021, 5.894, 1.398], [5.644, 1.148, 8.488], [5.692, 9.24, 0.504], [5.748, 2.901, 2.164], [3.776, 3.838, 9.428], [3.355, 6.9, 9.437], [9.553, 2.61, 3.224], [2.002, 1.058, 3.335], [6.223, 5.914, 6.623], [6.321, 5.871, 0.848], [4.231, 5.76, 3.974], [8.357, 0.665, 0.075], [9.753, 1.442, 8.066], [10.665, 10.166, 5.386], [1.704, 8.936, 0.601]]}}, "run_times": ["melt and quench on the learned potential PET-MAD-S 1.6 (with VASP's single points, to correct its pressure), 6 runs (99 to 102 atoms): 5,117 to 10,328 s each on 4 vCPUs (AMD EPYC, Intel Xeon).", "r²SCAN+rVV10 relaxation in VASP, 6 runs (99 to 102 atoms): 273 to 1,176 s each on 16 vCPUs (AMD EPYC, Intel Xeon).", "r²SCAN response to a field in VASP, 4 runs (99 to 102 atoms): 862 to 2,152 s each on 16 vCPUs (AMD EPYC, Intel Xeon).", "r²SCAN+rVV10 force constants in VASP, 4 runs (99 to 102 atoms): 499 to 1,205 s each on 16 vCPUs (AMD EPYC, Intel Xeon).", "r²SCAN+rVV10 elastic constants in VASP, 6 runs (99 to 102 atoms): 1,080 to 3,634 s each on 16 vCPUs (AMD EPYC, Intel Xeon).", "HSE06 levels in VASP, 4 runs (99 to 102 atoms): 255 to 412 s each on 16 vCPUs (AMD EPYC).", "r²SCAN optical spectrum in VASP, 4 runs (99 to 102 atoms): 500 to 934 s each on 16 vCPUs (AMD EPYC, Intel Xeon)."]}